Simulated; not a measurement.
{"material": "amorphous As₄₃Sb₉Se₄₈", "family": "chalcogenide glasses", "design": {"Ge": 0, "As": 43, "Sb": 9, "Si": 0, "Ga": 0, "chalcogens": {"Se": 100}}, "nominal_atomic_percent": {"As": 43, "Sb": 9, "Se": 48.0}, "method": "One small cell of this glass, which a learned potential quenched from the melt. r²SCAN-D3 in the DFT code relaxed the atoms without spin, in a cell whose volume the potential had set, and HSE06 was run on the result. A gap lies between a cell's highest filled and lowest empty levels at Γ. The gap without tail states leaves about four orbitals per hundred atoms out of each band. The formation energy is from the elements' crystals, with no correction. The quench is many orders of magnitude faster than any real melt's, and the glass has no hydrogen or pores, so a deposited film may be denser or lighter. This composition may crystallise or unmix when it is really melted. In tests r²SCAN-D3 lowered the potential's resting cells by 20 to 75 meV/atom, so the potential's structures are approximate. No glass with Sb and without Ge was compared with measurements. In such selenides this potential has given Sb four Se at 2.72 Å, where measured Ge–Ga–Sb–Se glasses have three at 2.58 Å, so this network may be its artefact.", "check_against_measurements": "None of these values has been checked against measurements.", "atoms_in_the_cell": {"As": 35, "Sb": 7, "Se": 39}, "shows_crystalline_order": false, "formation_energy_ev_per_atom": -0.026, "r2scan_gap_ev": 1.003, "r2scan_gap_without_tail_states_ev": 1.651, "hse06_gap_ev": 1.36, "hse06_gap_without_tail_states_ev": 2.092, "relaxation": {"converged": true, "steps": 25, "energy_change_ev": -1.812, "largest_force_left_ev_per_angstrom": 0.054}, "structure_from_the_learned_potential": {"cubic_cell_side_angstrom": 13.462, "positions_angstrom": {"As": [[4.24, 7.235, 7.226], [7.296, 4.819, 1.589], [10.14, 13.03, 5.1], [5.662, 2.526, 12.478], [5.105, 8.274, 10.634], [4.125, 10.381, 5.997], [7.488, 9.367, 5.637], [8.538, 2.236, 4.23], [12.203, 10.557, 12.386], [10.988, 6.931, 7.522], [6.584, 13.055, 6.235], [5.98, 7.117, 12.654], [4.828, 12.074, 7.806], [4.189, 2.384, 2.355], [2.106, 1.141, 9.341], [11.483, 4.724, 12.487], [11.75, 7.033, 13.42], [3.552, 4.273, 8.726], [12.027, 1.509, 10.548], [3.315, 6.165, 1.634], [7.31, 4.406, 4.066], [3.692, 11.679, 2.626], [11.113, 1.37, 6.59], [6.054, 11.182, 4.682], [5.718, 13.256, 10.726], [9.049, 12.497, 11.3], [2.309, 6.404, 8.558], [0.293, 4.195, 13.369], [6.216, 2.14, 10.07], [0.642, 6.429, 0.973], [1.352, 5.572, 6.42], [9.831, 0.679, 9.565], [12.492, 5.297, 10.284], [3.244, 13.454, 11.245], [8.765, 7.204, 10.416]], "Sb": [[12.086, 7.868, 4.081], [12.458, 10.429, 7.331], [0.432, 1.196, 3.647], [2.378, 9.564, 13.262], [7.288, 8.608, 2.233], [10.598, 3.407, 2.892], [9.456, 11.953, 1.483]], "Se": [[8.818, 3.109, 0.933], [1.183, 4.805, 11.221], [8.891, 6.629, 1.636], [0.164, 8.425, 6.13], [5.515, 5.242, 7.71], [1.94, 3.191, 2.761], [8.57, 2.456, 10.569], [7.302, 5.557, 11.407], [3.152, 0.251, 7.33], [12.705, 8.261, 11.619], [1.999, 11.929, 0.95], [11.932, 1.395, 1.932], [4.494, 10.259, 11.868], [0.035, 13.327, 9.503], [6.249, 0.255, 13.055], [10.476, 6.242, 5.272], [13.362, 5.759, 3.139], [12.586, 2.81, 5.288], [6.333, 7.552, 4.561], [4.207, 0.37, 3.665], [3.28, 2.14, 12.31], [5.178, 3.397, 4.344], [9.15, 2.779, 6.49], [8.938, 5.955, 8.365], [10.344, 0.042, 13.009], [2.352, 3.384, 6.817], [4.016, 5.714, 12.841], [9.084, 9.668, 3.824], [10.187, 9.195, 7.515], [3.652, 8.532, 1.865], [11.255, 10.063, 1.095], [7.575, 10.685, 0.307], [8.721, 12.153, 6.926], [12.168, 3.283, 8.917], [10.416, 10.583, 10.767], [3.122, 6.615, 5.169], [12.173, 11.739, 5.051], [2.332, 11.17, 4.597], [7.224, 9.028, 9.814]]}}, "structure_relaxed_by_dft": {"cubic_cell_side_angstrom": 13.462, "positions_angstrom": {"As": [[4.547, 6.465, 7.528], [7.364, 4.719, 1.288], [9.946, 13.29, 5.366], [5.996, 2.408, 12.319], [4.796, 8.344, 10.654], [4.351, 10.097, 6.075], [7.702, 9.378, 5.564], [8.516, 2.41, 4.088], [12.137, 11.967, 12.826], [10.927, 7.269, 7.937], [6.308, 13.172, 5.873], [5.724, 7.187, 12.645], [4.804, 12.103, 7.606], [4.056, 1.999, 2.081], [2.311, 1.056, 9.199], [11.405, 5.747, 12.176], [12.011, 7.88, 13.347], [3.954, 3.071, 7.87], [12.162, 1.914, 10.576], [3.078, 5.894, 1.578], [7.015, 4.359, 3.749], [3.724, 11.47, 2.605], [11.034, 1.726, 6.629], [6.107, 11.008, 4.624], [5.88, 12.987, 10.69], [9.346, 12.46, 10.809], [2.868, 5.089, 8.835], [12.857, 4.515, 0.356], [6.42, 1.874, 9.911], [0.533, 6.608, 1.203], [1.406, 5.159, 6.794], [10.237, 0.868, 9.336], [13.234, 5.527, 10.483], [3.441, 0.015, 11.171], [8.451, 7.47, 10.456]], "Sb": [[12.351, 8.32, 4.524], [12.425, 10.756, 7.693], [0.258, 1.09, 3.513], [2.275, 9.122, 0.102], [7.351, 8.376, 2.069], [10.583, 3.409, 2.654], [9.094, 11.74, 1.568]], "Se": [[8.839, 2.981, 0.646], [0.96, 4.11, 12.031], [9.053, 6.422, 1.656], [0.337, 8.789, 6.682], [5.821, 4.463, 7.125], [1.684, 2.59, 1.859], [8.729, 2.392, 10.403], [6.989, 5.716, 11.209], [2.604, 12.991, 7.329], [13.441, 9.055, 11.937], [1.724, 11.426, 1.201], [11.619, 1.086, 1.982], [3.952, 10.246, 11.895], [0.057, 0.143, 9.601], [6.394, 0.137, 13.0], [10.734, 6.62, 5.63], [0.028, 6.189, 3.507], [12.483, 2.922, 4.928], [6.379, 7.63, 4.782], [3.722, 0.201, 3.649], [3.627, 2.282, 11.992], [4.751, 3.512, 3.881], [9.108, 3.126, 6.338], [8.768, 6.283, 8.399], [10.145, 13.461, 12.848], [2.158, 2.94, 6.216], [3.71, 5.864, 12.669], [9.178, 9.614, 3.527], [10.118, 9.551, 7.91], [3.819, 7.99, 2.167], [11.578, 10.91, 1.462], [7.945, 10.104, 0.019], [8.368, 12.655, 7.118], [12.343, 3.772, 9.031], [11.041, 10.744, 11.033], [3.006, 6.596, 5.678], [11.847, 11.798, 5.34], [2.551, 10.67, 4.569], [6.857, 9.268, 9.853]]}}, "run_times": ["a learned potential's quench at 0.5 K/ps in LAMMPS, 4 melts to a run, 4 runs (400 atoms): 5,209 to 5,247 s each on 4 vCPUs (AMD EPYC).", "a learned potential's quench of 6 small cells in LAMMPS (81 atoms): 225 s on 4 vCPUs (Intel Xeon).", "r²SCAN-D3 relaxation, 6 runs (80 to 81 atoms): 125 to 494 s each on 16 vCPUs (AMD EPYC, Intel Xeon).", "r²SCAN-D3 single point, 6 runs (80 to 81 atoms): 10 to 29 s each on 16 vCPUs (AMD EPYC, Intel Xeon).", "HSE06 single point, 6 runs (80 to 81 atoms): 29 to 64 s each on 16 vCPUs (AMD EPYC, Intel Xeon)."]}